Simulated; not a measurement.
{"formula": "Ba3SrRu2O9", "space_group": "C2/c", "property": "surface energy and band edges", "of": {"face": "(0 0 1)", "termination": "half a plane of Sr, with O at 1.14 Å beneath it as cut"}, "method": {"name": "r²SCAN on a slab", "program": "dft"}, "notes": ["The cut leaves half of one plane on each side, and a face that ends in a whole plane can have very different values.", "The cut breaks 9.7 Sr–O (2.37 to 2.41 Å) and 6.5 Ba–O (3.00 Å) bonds per nm², besides 6.5 Ba–O (3.47 Å) contacts, for the two new faces together.", "The slab is bare and stoichiometric. A learned potential (PET-OMat) chose its cut and starting positions, from which r²SCAN relaxed it.", "The remaining notes are on the crystal's structure and ground state.", "r²SCAN can choose the wrong magnetic order, or give one to a crystal that really has none."], "caution": "Some of these results are doubtful; see the notes after them.", "values": {"surface_energy_J_per_m2": null, "ionisation_energy_eV": null, "electron_affinity_eV": null}, "structure": {"cell": {"a": 5.999, "b": 10.322, "c": 15.073, "beta": 92.1}, "sites": [["Ba", "4e", 0, 0.0071, 0.25], ["Ba", "8f", 0.01, 0.3346, 0.6025], ["Sr", "4a", 0, 0, 0], ["Ru", "8f", 0.0224, 0.3333, 0.1608], ["O", "4e", 0, 0.485, 0.25], ["O", "8f", 0.0492, 0.1759, 0.0995], ["O", "8f", 0.1785, 0.4057, 0.4241], ["O", "8f", 0.222, 0.2613, 0.2638], ["O", "8f", 0.2249, 0.0935, 0.8908]], "relaxed_in": "r²SCAN", "starting_structure": "a calculated one from the Materials Project", "slab": {"atoms": 60, "thickness_A": 15.1, "surface_cell": {"a": 6.0, "b": 10.32, "gamma": 90.0}}}, "ground_state": {"method": "r²SCAN", "program": "dft", "energy_above_hull_meV_per_atom": 0, "magnetic_order": "antiferromagnetic"}, "notes_on_the_results": {"notes": ["More than 3.5 Å below the face, neighbouring atoms move 0.8 Å against each other as the slab relaxes, so it may no longer be a piece of this crystal. So its figures are unreliable, and none is given as a value.", "The remaining notes are on the crystal's structure and ground state.", "Without a U, the gap in r²SCAN of a compound with moments on an open d shell can be several times too narrow.", "The ground state leaves out spin–orbit coupling, which is strong on Ru, and can change or remove the moments, and with them the order and any gap."], "on_the_method": {"known_error": "None applies, since it gives no value."}}, "run_times": {"this_property": ["The learned potential PET-OMat, first guess at the structure, which DFT may not use (30 atoms): 15 s on 4 vCPUs (AMD EPYC).", "The learned potential PET-OMat, screening and relaxations of candidate slabs, 4 runs: from 3.3 min (at most 96 atoms, 1 face) to 10 min (at most 96 atoms, 12 faces) on 16 vCPUs (AMD EPYC), summing to 22 min.", "r²SCAN relaxation in a fixed cell, 6 runs (6 k-points, spin-polarised, cell with vacuum): from 1.9 min (60 atoms, 9 steps) to 4.6 min (120 atoms, 6 steps) on 16 vCPUs (AMD EPYC), summing to 21 min.", "r²SCAN single point, 11 runs (spin-polarised): from 23 s (30 atoms, 40 k-points) to 3.0 min (120 atoms, 8 k-points, cell with vacuum) on 16 vCPUs (AMD EPYC), summing to 17 min.", "r²SCAN single point with band energies, 3 runs (spin-polarised): from 20 s (30 atoms, 24 k-points, bands at 1 k-point) to 11 min (120 atoms, 8 k-points, bands at 22 k-points, cell with vacuum) on 16 vCPUs (AMD EPYC), summing to 21 min.", "HSE06 single point with band energies (30 atoms, 24 k-points, bands at 2 k-points, spin-polarised): 2.8 min on 16 vCPUs (AMD EPYC).", "HSE06 single point, 2 runs (90 atoms, 3 k-points, spin-polarised, cell with vacuum): 6.4 to 7.3 min each on 16 vCPUs (AMD EPYC).", "Together these used 26 vCPU-hours.", "These runs were for 4 cuts of its faces together."]}}